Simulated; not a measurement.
{"formula": "Sm2Mo3O12", "space_group": "C2/c", "property": "relaxed structure and formation energy", "method": {"name": "r²SCAN", "program": "our DFT code", "known_error": "On compounds of trivalent lanthanides with 4f in the core in our tests, it missed measured volumes by 1.5% and five formation enthalpies by 0.1 eV per atom on average. Its competing phases and elements may have used any of our builds. Put on one zero, their energies agreed within 0.13 meV per atom in nine of ten, but about one magnetic run in fifty ended in another state."}, "notes": ["The hull is built from a list of measured and predicted phases of these elements, in the same method. Most of those were relaxed by a learned potential and then loosely by DFT, which in a few left the potential's cell as it was.", "A label such as Mo1 counts that element's sites, in the structure's order.", "The formation energy is relative to rhombohedral Sm, bcc Mo and O₂ molecules.", "Sm is calculated as trivalent, with its 4f electrons held in the core, so their moment and levels are left out. Its PAW file is pslibrary's, regenerated with an added f projector that was set by agreement with VASP.", "Holding 4f in the core leaves false steps in formation energy from one lanthanide to the next. In our tests against measurement, and relative to La₂O₃, the sesquioxides in plain r²SCAN are bound too weakly by 0.4 eV for each Pr, 0.25 for Nd and 0.1 for Sm, and too strongly by up to 0.1 for Tb to Er and 0.2 for Tm. Gd's and Lu's, with 4f in the valence, are 0.15 and 0.2 too weak on that scale. The steps are smaller in alloys. The energy above the hull mostly cancels these steps. A frozen 4f shell overstates the lanthanides' contraction. In our r²SCAN tests against measured cells, insulators' volumes were typically 2% too large with Pr or Nd and 1 to 2% too small with Dy to Tm, against 0.5% too large with Y, La or Lu. Sm's empty 4f level may really lie below the conduction band, and narrow the gap.", "The gap in r²SCAN is usually too narrow, unless a real 4f level lies inside it."], "structure": {"cell": {"a": 7.562, "b": 11.47, "c": 11.587, "beta": 108.93}, "sites": [["Sm", "8f", 0.1665, 0.1233, 0.0911], ["Mo", "4e", 0, 0.8709, 0.25], ["Mo", "8f", 0.1498, 0.3874, 0.5631], ["O", "8f", 0.0434, 0.4622, 0.9102], ["O", "8f", 0.0536, 0.2835, 0.4507], ["O", "8f", 0.1257, 0.2078, 0.8872], ["O", "8f", 0.1425, 0.0439, 0.4565], ["O", "8f", 0.167, 0.0408, 0.7193], ["O", "8f", 0.2415, 0.3123, 0.7026]], "relaxed_in": "r²SCAN", "before_relaxation": {"source": "a calculated one from the Materials Project", "space_group": "C2/c", "cell": {"a": 7.567, "b": 11.472, "c": 11.571, "beta": 109.06}, "sites": [["Sm", "8f", 0.1667, 0.1234, 0.0913], ["Mo", "4e", 0, 0.8712, 0.25], ["Mo", "8f", 0.1495, 0.3879, 0.5623], ["O", "8f", 0.0443, 0.4624, 0.9107], ["O", "8f", 0.0531, 0.2841, 0.4501], ["O", "8f", 0.1255, 0.2077, 0.8873], ["O", "8f", 0.1418, 0.0442, 0.4567], ["O", "8f", 0.1672, 0.0406, 0.7199], ["O", "8f", 0.2409, 0.3125, 0.7018]]}}, "values": {"formation_energy_eV_per_atom": -2.724, "energy_above_hull_meV_per_atom": 0, "band_gap_eV": 3.71, "gap_is_direct": false, "least_direct_gap_eV": 3.75, "density_g_per_cm3": 5.45, "volume_Å3_per_atom": 13.98, "magnetic_order_without_4f_moments": "none", "dimensions_of_bonding": 3, "is_polar": false, "nearest_neighbours_Å": {"Mo–O": 1.74, "Sm–O": 2.38}, "neighbours": {"Sm": "8 O at 2.38 to 2.48 Å [SmO₈ triangular dodecahedron]", "Mo1": "4 O (2 at 1.74 and 2 at 1.81 Å) [MoO₄ tetrahedron, angles 105 to 120°]", "Mo2": "5 O (4 at 1.74 to 1.84 and 1 at 2.42 Å) [2 more O at 3.02 Å]", "O1": "2 Mo at 1.81 and 2.42 Å and 1 Sm at 2.41 Å", "O2, O5 and O6": "1 Mo at 1.74 to 1.76 Å and 1 Sm at 2.38 to 2.42 Å", "O3 and O4": "1 Mo at 1.81 to 1.84 Å and 2 Sm at 2.40 to 2.48 Å"}, "shortest_distances_of_other_pairs_Å": {"Mo–Mo": 3.43, "Sm–Mo": 3.74, "Sm–Sm": 3.92}, "lowest_mixture_of_other_formulas": [{"formula": "Sm2Mo4O15", "space_group": "P-1", "share_of_atoms": 0.824, "formation_energy_eV_per_atom": -2.6, "structure_is_from": "the Materials Project"}, {"formula": "Sm2MoO6", "space_group": "C2/c", "share_of_atoms": 0.176, "formation_energy_eV_per_atom": -3.172, "structure_is_from": "the Materials Project"}], "energy_above_that_mixture_meV_per_atom": -23}, "measured": ["Measured on Sm2(MoO4)3 (phase not stated): density 5.36 g/cm³.", "Measured on Sm2(MoO4)3 (orthorhombic, Pba2): formation enthalpy -4276 kJ/mol, or -2.607 eV/atom.", "Measured on Sm2(MoO4)3 (orthorhombic, Pba2): formation enthalpy -4276 kJ/mol."], "notes_on_the_results": {"notes": ["DFT reaches this structure both by itself and after a learned potential has taken the relaxation's first steps. No distortion of lower symmetry was looked for, except any that an order of spins or orbitals brings, so the crystal may be unstable against one.", "Through its 8 O, Sm shares edges with 2 Sm and 1 Mo, and corners with 7 Mo. Through its 4 O, Mo1 shares corners with 6 Sm. Through its 5 O, Mo2 shares edges with 1 Sm and 1 Mo, and corners with 4 Sm.", "Learned potentials relaxed some other structures of this formula and put them higher, and DFT didn't calculate them, so one may still be lower. The nearest is in space group P-42_1m, and is estimated to lie about 15 meV per atom higher.", "The relaxed crystal is itself among the listed phases, one from the Materials Project, and the Materials Project or the COD lists a sample in its space group.", "No moments survive from a start with parallel spins.", "The band gap is indirect, from a point near k = (0.49, 0, −0.19) to Γ. The least direct gap lies at Γ. Here k is in the reciprocal axes of the conventional cell."]}, "run_times": {"relaxation_and_ground_state": ["The learned potential PET-OMat, first guess at the structure, which DFT may not use (34 atoms): 12 s on 4 vCPUs (AMD EPYC).", "Our DFT code, r²SCAN single point, 3 runs (34 atoms): from 32 s (24 k-points, spin-polarised) to 92 s (96 k-points) on 4 vCPUs (Intel Xeon), summing to 2.9 min.", "Our DFT code, r²SCAN relaxation, 2 runs (34 atoms): 20 s (12 k-points, 5 steps) and 1.9 min (24 k-points, 11 steps) on 4 vCPUs (Intel Xeon Platinum 8488C).", "Our DFT code, r²SCAN single point with band energies, 2 runs (34 atoms, 24 k-points): 34 s (bands at 23 k-points) and 42 s (bands at 77 k-points) on 4 vCPUs.", "Together these used 26 vCPU-minutes."]}}